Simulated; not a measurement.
{"formula": "LiYMo3O8", "space_group": "P3m1", "property": "dielectric response", "method": {"name": "r²SCAN+U (U = 2.7 eV on Mo) finite displacements for the vibrations and the Born charges, by forces and Berry phases, and HSE06 perturbation theory for the electronic permittivity, at 0 K, in its magnetic order and averaged over that order's domains", "program": "our DFT code", "known_error": "In our tests of this method on magnetic insulators in which HSE06 gave a value, most of them with a U, the electronic permittivity was typically 5% from the measured one (12 crystals, whose mean errors reached 10%), and the static one typically 7% (15, many measured at room temperature, whose mean errors reached 21%), but no tested crystal had a moment on a 4d or 5d metal."}, "notes": ["Perturbation theory here doesn't take r²SCAN with spin, so the electronic permittivity is HSE06's, on the same structure.", "The indices and the reflectance, at normal incidence, hold well below the gap and above the vibrations, and the polarisability is by Clausius and Mossotti's relation. A single permittivity is a mean over directions, and the single index and the reflectance follow from the mean electronic permittivity. The principal indices are listed lowest first, and the birefringence is their spread.", "Tensors have x along a and y in the plane of a and b, and a Born tensor is that of the atom at its site's listed position, with a row for each direction of the field. An element's sites are numbered in the structure's order.", "The listed frequencies are harmonic, at Γ and transverse, with each degenerate set given once. Stability away from Γ wasn't calculated.", "The static permittivity is for a cell that keeps its shape, so it leaves out any part from a piezoelectric strain.", "The remaining notes are on the crystal's structure and ground state.", "In r²SCAN+U, our DFT code puts Mo₂O₃, of which our lists have no measured sample, 0.2 eV per Mo below a mixture of Mo and MoO₂, with the metal at its fitted energy. VASP, whose U acts on other orbitals, puts it 0.1 eV above. So the energy of a reaction in which trivalent Mo changes its valence is unsure by a few tenths of an eV per Mo, which can bear on the energy above the hull.", "The gap in r²SCAN+U may be too narrow, but a U on Mo or W can also open a gap in a crystal that is really a metal.", "r²SCAN+U can choose the wrong magnetic order, or give one to a crystal that really has none."], "caution": "Some of these results are doubtful; see the notes after them.", "values": {"static_permittivity": 19.0, "electronic_permittivity": 5.11, "ionic_permittivity": 13.9, "refractive_index": 2.26, "principal_refractive_indices": [1.894, 2.424, 2.424], "birefringence": 0.53, "reflectance_below_the_gap": 0.15, "electronic_polarisability_Å3_per_formula_unit": 22.1, "static_permittivity_tensor": [[23.0, 0, 0], [0, 23.0, 0], [0, 0, 11.2]], "electronic_permittivity_tensor": [[5.87, 0, 0], [0, 5.87, 0], [0, 0, 3.59]], "born_charges_e": [{"site": "Li", "mean": 0.94, "tensor": [[0.75, 0, 0], [0, 0.75, 0], [0, 0, 1.33]]}, {"site": "Y", "mean": 4.58, "tensor": [[4.27, 0, 0], [0, 4.27, 0], [0, 0, 5.21]]}, {"site": "Mo", "mean": 4.52, "tensor": [[5.72, -0.39, 1.31], [-0.39, 5.27, -0.76], [0.78, -0.45, 2.58]]}, {"site": "O1", "mean": -2.29, "tensor": [[-2.72, 0, 0], [0, -2.72, 0], [0, 0, -1.43]]}, {"site": "O2", "mean": -1.93, "tensor": [[-2.32, 0, 0], [0, -2.32, 0], [0, 0, -1.15]]}, {"site": "O3", "mean": -2.52, "tensor": [[-2.46, -0.53, -0.58], [-0.53, -3.07, 0.33], [-0.68, 0.39, -2.04]]}, {"site": "O4", "mean": -2.44, "tensor": [[-2.46, -0.47, -0.77], [-0.47, -2.99, 0.44], [-0.83, 0.48, -1.86]]}], "infrared_active_frequencies_cm-1": [125, 163, 165, 217, 244, 264, 289, 333, 406, 432, 439, 454, 486, 504, 504, 510, 552, 578, 609, 659, 783], "permittivity_that_each_adds": [0.01, 3.23, 1.7, 3.19, 0.28, 0.06, 1.22, 0.03, 1.56, 0.01, 0.2, 1.15, 0.03, 0.1, 0.1, 0.42, 0.42, 0.14, 0.01, 0.01, 0.06], "other_optical_frequencies_cm-1": [103, 368, 424], "highest_polar_longitudinal_frequency_cm-1": 821}, "structure": {"cell": {"a": 6.094, "c": 4.976}, "sites": [["Li", "1a", 0, 0, 0], ["Y", "1b", "1/3", "2/3", 0.0587], ["Mo", "3d", 0.829, 0.171, 0.563], ["O", "1a", 0, 0, 0.3525], ["O", "1c", "2/3", "1/3", 0.7939], ["O", "3d", 0.1529, 0.8471, 0.7958], ["O", "3d", 0.5035, 0.4965, 0.3552]], "relaxed_in": "r²SCAN+U (U = 2.7 eV on Mo)", "starting_structure": "a calculated one from the Materials Project"}, "ground_state": {"method": "r²SCAN+U", "program": "our DFT code", "energy_above_hull_meV_per_atom": 83, "magnetic_order": "antiferromagnetic", "kind_of_order_is_decided_in_this_method": false}, "notes_on_the_results": {"notes": ["Of the 13.9 that the ions add to the mean permittivity, 3.23 comes from the vibration at 163 cm⁻¹ (kinetic energy 79% Mo and 10% Y), 3.19 from that at 217 cm⁻¹ (69% O and 24% Mo) and 1.70 from that at 165 cm⁻¹ (77% Y, 11% O and 11% Mo). The polar vibrations' mean frequency, weighted by what each adds and taken over inverse squares, is 218 cm⁻¹.", "The lowest optical vibration's kinetic energy is 95% Mo, and the highest one's 72% Li and 28% O.", "Where the gap without exact exchange is narrow or closed, as it is here, HSE06's electronic permittivity can be far off.", "For comparison, the crystal was relaxed again and calculated wholly in PBEsol, with a U of 4.38 eV on Mo. Its volume there is 1.1% smaller. Its gap on the k-mesh is then 1.40 eV. That gives a mean electronic permittivity of 5.17 and a static one of 18.4, with the lowest vibration at 107 cm⁻¹. That relaxation, and any run in PBEsol with phonons or Berry phases, count in this record's times, but not in its values.", "The remaining notes are on the crystal's structure and ground state.", "Started from a learned potential's guess instead, DFT relaxes the crystal into another form, with space group P3m1 and 11.54 Å³ per atom, which is 3 meV per atom lower.", "In its magnetic order, a distortion strains the crystal by up to 0.9% and shifts atoms by up to 0.06 Å, which is averaged out in the structure that is given.", "A U works against bonds between atoms of Mo or W, and favours moments in their place. In this crystal, atoms of Mo or W have moments, and their polyhedra share edges or faces. Not all such neighbours really bond. But if these do, their moments, their couplings and the gap may be false, and a form with shorter bonds may be more stable. An oxide may also seem much more stable than it is: of 36 with such moments, the U lowered the energy above the hull in 28, and by over 100 meV per atom in 11."]}, "run_times": {"this_property": ["Our DFT code, r²SCAN+U finite-difference Γ-point phonons with their ground state (26 atoms, 80 k-points, spin-polarised): 30 min on 16 vCPUs (AMD EPYC).", "Our DFT code, r²SCAN+U single point with Berry-phase polarisation, 79 runs (26 atoms, 192 k-points, spin-polarised): 53 s to 3.8 min each on 16 vCPUs, summing to 2.1 h.", "Our DFT code, HSE06 single point (26 atoms, 24 k-points, spin-polarised): 8.7 min on 16 vCPUs (AMD EPYC).", "Our DFT code, HSE06 DFPT permittivity and Born charges with their ground state (26 atoms, 24 k-points, further k-points of its own for the field's response, spin-polarised): 14 min on 32 vCPUs (Intel Xeon).", "Our DFT code, PBEsol+U single point, 3 runs (26 atoms, spin-polarised): from 11 s (32 k-points) to 28 s (120 k-points) on 16 vCPUs (AMD EPYC), summing to 50 s.", "Our DFT code, PBEsol+U search for the lowest filling of the orbitals (26 atoms, 8 k-points, spin-polarised, light settings): 88 s on 4 vCPUs (AMD EPYC).", "Our DFT code, PBEsol+U relaxation (26 atoms, 32 k-points, spin-polarised, 8 steps): 32 s on 16 vCPUs (AMD EPYC).", "Our DFT code, PBEsol+U single point with band energies, 2 runs (26 atoms, 120 k-points, spin-polarised): 30 s (bands at 7 k-points) and 70 s (bands at 108 k-points) on 16 vCPUs (AMD EPYC).", "Our DFT code, PBEsol+U DFPT Γ-point phonons, permittivity and Born charges with their ground state (26 atoms, 80 k-points, further k-points of its own for the field's response, spin-polarised): 4.6 min on 16 vCPUs (AMD EPYC).", "Together these used 53 vCPU-hours."]}}